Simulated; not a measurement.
{"formula": "SrAlSbO5", "space_group": "C2/c", "property": "Mössbauer parameters", "of": {"nucleus": "121Sb"}, "method": {"name": "r²SCAN", "program": "dft", "known_error": "In our tests its isomer shifts missed 16 measured ones by 0.5 mm/s on average, and its quadrupole couplings missed 83 measured ones of various elements, three of them Sb's, by 10% in the median."}, "notes": ["The parameters are for atoms at rest. Velocities are for the γ ray of 37.13 keV. The coupling is eQVzz, for the ground level's tabulated quadrupole moment Q of −543 mb (Stone, IAEA, INDC(NDS)-0833, 2021).", "The isomer shift is against InSb, from the density at the nucleus by a straight line that is fitted to the measured shifts of 16 sites. In our tests that line put InSb itself at +0.47 mm/s, and not at zero. How well it ranks similar crystals hasn't been tested.", "Spin–orbit coupling is left out, which can move the gradients at and beside Sb. In our tests it moved some heavy elements' by next to nothing, and Bi's in Bi₂Se₃ by over half.", "The remaining notes are on the crystal's structure and ground state.", "The gap in r²SCAN is typically 20 to 30% too narrow, by our tests."], "structure": {"cell": {"a": 6.85, "b": 9.165, "c": 7.327, "beta": 114.54}, "sites": [["Sr", "4e", 0, 0.3355, 0.25], ["Al", "4e", 0, 0.689, 0.25], ["Sb", "4a", 0, 0, 0], ["O", "4e", 0, 0.0714, 0.25], ["O", "8f", 0.0965, 0.2003, 0.6068], ["O", "8f", 0.1968, 0.4342, 0.9094]], "relaxed_in": "r²SCAN", "starting_structure": "a calculated one from the Alexandria database"}, "values": {"sites": {"Sb": {"isomer_shift_mm_per_s": 8.98, "quadrupole_coupling_mm_per_s": -1.47, "Vzz_1e21_V_per_m2": 3.35, "asymmetry": 0.49, "Vzz_axis": "at 74° to its shortest bond (to O)"}}}, "ground_state": {"method": "r²SCAN", "program": "dft", "energy_above_hull_meV_per_atom": 1, "magnetic_order": "none"}, "notes_on_the_results": {"notes": ["By Löwdin's projections, Sb's valence shell holds 0.92 s and 1.73 p electrons, of which the p orbital along the axis of Vzz holds 0.57 electrons, and the two across it 0.58 each on average. These counts move charge from anions to cations, so they compare only between sites with like neighbours, and to about 0.03 electron. In our tests an imbalance of under 0.2 electron followed the gradient poorly. In a few test crystals an s electron was worth about −19 mm/s of shift, and a p electron +1."]}, "run_times": {"this_property": ["r²SCAN single point with electric field gradients (16 atoms, 175 k-points): 5 s on 16 vCPUs (AMD EPYC).", "r²SCAN single point (16 atoms, 175 k-points): 9 s on 16 vCPUs (AMD EPYC).", "Together these used 3.7 vCPU-minutes."]}}